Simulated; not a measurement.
{"formula": "CaLa2Pd9", "space_group": "R-3m", "property": "optical response and colour of a metal", "method": {"name": "r²SCAN", "program": "dft", "known_error": "In our tests on 21 metals, its reflectance near 633 nm missed the measured one by 4 percentage points in the median, but by 19 to 28 in copper, TiN and AuAl₂, and in an earlier test by 38 in VN."}, "notes": ["The spectrum is that of independent particles, without local fields or spin–orbit coupling. The free electrons' damping isn't calculated, but taken as 0.1 eV. The transitions between bands are smeared by 0.1 eV, and their lifetimes, which would smooth peaks and dips, are left out.", "A reflectance is a flat surface's at normal incidence, and the colour is that of its mirror reflection in daylight. They and ε are means over polarisations. The film is free-standing and has that mean ε, and the sunlight is AM1.5G. The sphere is far smaller than the wavelength, and a value for a range is a mean over photon energy.", "r²SCAN misplaces the f levels of La, so the transitions from or to them are unreliable.", "The lowest plasmon is taken as the first energy at which ε₁ rises through zero with an ε₂ under 2, or under 5 if that zero is sharp. The strongest peak of energy loss can lie far higher. Over 8 eV ε₁ often grazes zero, so the plasmon can be many eV wide, and another zero could have counted. Its energy hasn't been tested against measurement."], "caution": "The crystal's structure or ground state is in some doubt; see the notes after the results.", "values": {"unscreened_plasma_energy_of_free_electrons_eV": 2.72, "least_unscreened_plasma_energy_over_polarisations_eV": 1.49, "polarisation_of_plasmon_and_onset": "across c", "lowest_plasmon_eV": 9.36, "interband_onset_eV": null, "reflectance_percent": {"450 nm": 49, "550 nm": 52, "633 nm": 59, "650 nm": 59}, "permittivity_at_633_nm": {"ε1": -3.5, "ε2": 21}, "interband_ε2": {"0.5 eV": 39, "0.75 eV": 44, "1 eV": 32, "1.25 eV": 33, "1.5 eV": 32, "2 eV": 19, "3 eV": 14, "5 eV": 7.2}, "plasmonic_quality_−ε1/ε2_at_633_nm": 0.17, "colour_CIELAB": {"L*": 78, "a*": 3, "b*": 4, "C*": 5}, "sunlight_absorbed_by_an_opaque_piece_percent": 43, "daylight_through_a_10_nm_film_percent": 26, "width_of_hyperbolic_range_eV": 0.0, "absorption_of_a_small_sphere_in_water_um2_per_um3": {"400 to 700 nm": 16, "700 to 1350 nm": 4.6}, "mean_interband_ε2_from_800_to_2500_nm": 36}, "structure": {"cell": {"a": 5.397, "c": 27.116}, "sites": [["Ca", "3a", 0, 0, 0], ["La", "6c", 0, 0, 0.1363], ["Pd", "3b", 0, 0, 0.5], ["Pd", "6c", 0, 0, 0.333], ["Pd", "18h", 0.1656, 0.8344, 0.2497]], "relaxed_in": "r²SCAN", "starting_structure": "a calculated one from the Alexandria database"}, "ground_state": {"method": "r²SCAN", "program": "dft", "energy_above_hull_meV_per_atom": 57, "magnetic_order": "none"}, "notes_on_the_results": {"notes": ["The free electrons' plasma energy is 2.72 eV (3.2 across c and 1.5 along c). The plasmon is given for light polarised across c, where the crystal conducts best. That polarisation's ε₁ first rises through zero at 0.56 eV, but with an ε₂ of 45 that is too damped to count as a plasmon. The lowest zero that is sharp, or has little loss, is the plasmon at 9.36 eV.", "For light polarised across c, the ε₂ of the transitions between bands is already over 1 at 0.3 eV, the lowest energy that is looked at, so no onset is given. A clear window, in which it stays under 1 just above the plasmon, is looked for only where the plasmon lies under 5 eV.", "At 633 nm, by axis, ε is 0.99 + 21i across c and −13 + 19i along c. Depending on the polarisation, it reflects 54% across c and 68% along c, a contrast of 14 points.", "The absorption of a small sphere of it in water has no strong, clear peak between 0.5 and 5 eV, but rises to 73 μm² per μm³ by 5 eV. The sphere's plasmon needs ε₁ near −3.5 and a small ε₂.", "From 1.46 eV to 3.15 eV, ε₁ is negative for one polarisation and positive for another, and that is the widest of several such stretches. But to count as hyperbolic it has to be larger in size than ε₂ in both, and no such range is 0.05 eV wide. Within that stretch it comes nearest at 1.64 eV, where ε is 6.2 + 21i across c and −14 + 43i along c.", "The remaining notes are on the crystal's structure and ground state.", "Another structure of this formula, one from Alexandria in space group P4/mmm, lies 34 meV per atom below the crystal."]}, "run_times": {"this_property": ["r²SCAN single point with independent-particle optics (12 atoms, 256 k-points, 239 bands, k·p interpolation between the k-points): 2.1 min on 4 vCPUs (AMD EPYC)."]}}